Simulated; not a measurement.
{"material": "amorphous Zr₀.₉Ti₀.₁O₁.₂₂N₀.₅₂ on GaN", "family": "amorphous insulators on GaN and silicon carbide", "design": {"channel": "GaN", "host": "Zr", "guest": "Ti", "share": 0.1, "nitrogen": 0.3}, "what": "band alignment of amorphous Zr₀.₉Ti₀.₁O₁.₂₂N₀.₅₂ on GaN(0001)", "method": "The line-up is the mean of 10 stacks in r²SCAN, and the insulator's edges are the median of 6 vibrating cells in dielectric-dependent PBE0. All were quenched with the learned potential PET-MAD. The channel's edges are HSE06's, with spin–orbit coupling. The code is our DFT code, but for the channel's lattice and spin–orbit shift and the permittivity, which are VASP's. The interfaces are abrupt, with no interlayer. A stack has a gap if r²SCAN gives it over 0.3 eV at its one k-point. The others are averaged in, and the barriers are unsound if they are the majority. The optical permittivity is from r²SCAN in VASP.", "check_against_measurements": {"summary": "Barriers for holes were compared with 18 photoemission values from three groups, mostly of simple oxides on GaN. A change of insulator within one group's values was 0.63 eV off, against 1.03 eV for predicting no change, but among the metal oxides alone it was hardly better than predicting no change. Barriers for electrons failed the same check (1.6 eV off, no better than no change), and oxynitrides, the interface's own dipole and the other properties are unchecked.", "properties": {"barrier for holes": {"bar": "missed, with an error in a change of 0.63 eV, where 0.5 was allowed and predicting no change gives 1.03", "least_change_taken_as_resolved": "0.65 eV"}}, "failed": {"barrier for electrons": "an error in a change of 1.63 eV, against a bar of 0.50 and 1.60 for predicting no change"}}, "known_limit": "Against 12 measured cases on GaN and SiC, ten of this method's conduction edges were within about 0.8 eV, as often high as low. MgO's was about 3 eV too low, and that of an oxide of Al and Ti 1.5 eV too high. So a change in the barrier for electrons between insulators was no better than predicting none.", "caveats": ["By our own rule, a cell is partly crystallised if its cations' strongest Bragg peak is over half a perfect crystal's. Glassy ones have 0.15 to 0.4 of it, and some lie between.", "The hybrid's gaps of these glasses can miss those of real films by about 2 eV either way. Silica's is 9.9 eV against a measured 8.9 (Afanas'ev and Stesmans, 2000), and MgO's barriers on GaN are 2.3 eV for holes and 0.1 for electrons, against a measured 1.2 and 2.8 (Supardan and colleagues, 2019)."], "against_photoemission": "This very pair wasn't compared. In the check's ZrO₂ on GaN, the insulator's conduction edge over the channel's valence edge is 0.32 eV below one group's measured value, and the barrier for holes is 0.75 eV above one group's measured value. Nitrogen moves the valence edge, and this design may miss by another amount.", "percent_of_stacks_with_a_gap": 100.0, "channel_gap_ev": 3.154, "values": {"electron_barrier_ev": 0.568, "hole_barrier_ev": 0.11, "insulator_gap_ev": 3.832, "density_g_cm3": 5.295, "optical_permittivity": 5.739}, "standard_errors_of_sampling": {"electron_barrier_ev": 0.109, "hole_barrier_ev": 0.089, "insulator_gap_ev": 0.08, "density_g_cm3": 0.038, "optical_permittivity": 0.065}, "partly_crystallised_but_counted_with_the_rest": {"stacks": "0 of 10", "cells_of_the_glass": "0 of 6"}, "definitions": "The barrier for holes is the channel's valence edge less the insulator's, and that for electrons is the insulator's conduction edge less the channel's. By our own rule, the glass's valence edge passes over one filled level for every 20 anions, which in oxides usually puts it 0.2 to 0.7 eV under the highest, and with nitrogen can put it further. Its conduction edge passes over up to as many empty levels that are spread over fewer than ten atoms.", "run_times": ["r²SCAN and HSE06 on the channel's crystal in our DFT code (4 atoms): 11 s on 16 vCPUs (Intel Xeon).", "melt, quench and vibrations of the glass with PET-MAD, 6 runs (104 atoms): 777 to 2,066 s each on 4 vCPUs (AMD EPYC, Intel Xeon).", "r²SCAN relaxation of the glass in our DFT code, 6 runs (104 atoms): 247 to 752 s each on 16 vCPUs (AMD EPYC, Intel Xeon).", "levels of the glass in our DFT code, once with HSE06 and twice with dielectric-dependent PBE0, 6 runs (104 atoms): 214 to 901 s each on 16 vCPUs (AMD EPYC, Intel Xeon).", "melt and quench of the insulator on the channel with PET-MAD, 10 runs (285 atoms): 660 to 2,384 s each on 16 vCPUs (AMD EPYC, Intel Xeon).", "r²SCAN relaxation of the stack in our DFT code, 10 runs (375 atoms): 342 to 733 s each on 16 vCPUs (AMD EPYC, Intel Xeon)."]}